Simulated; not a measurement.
{"material": "amorphous Ge₂₄Se₆₅Te₁₁", "nominal_atomic_percent": {"Ge": 24.0, "Se": 65.0, "Te": 11.0}, "how_its_cells_were_made": "A learned potential (a NEP) cooled 6 melts of about 100 atoms (starting temperature 1200 K) at 0.7 K/ps, under 0.3 GPa, and another, PET-MAD, annealed them. VASP, in r²SCAN+rVV10 without spin, then relaxed each glass's atoms and volume at 0 K. The melts were cooled under a load, which was chosen to bring six trial glasses near their measured densities. So fast a quench leaves more disorder than a real glass has, and the composition may really crystallise or unmix.", "cell": "Number 3 of 6. One cell's values scatter about the glass's.", "atoms_in_the_cell": {"Ge": 24, "Se": 65, "Te": 11}, "structure": {"method": "A learned potential's quench, last relaxed in r²SCAN+rVV10 by our DFT code.", "cubic_cell_side_angstrom": 14.772, "positions_angstrom": {"Ge": [[2.59, 5.88, 3.36], [0.2, 6.29, 7.87], [13.52, 2.29, 13.4], [2.23, 11.6, 10.58], [5.66, 3.91, 9.95], [0.18, 14.06, 12.05], [11.26, 5.88, 7.7], [9.26, 6.94, 13.74], [1.06, 14.34, 8.66], [4.29, 14.03, 2.84], [7.34, 8.14, 1.66], [11.73, 4.94, 0.15], [11.43, 5.04, 3.98], [7.27, 10.99, 7.46], [10.63, 2.08, 4.18], [12.08, 11.1, 3.05], [4.15, 9.34, 8.65], [4.28, 8.57, 1.58], [5.99, 0.93, 0.26], [4.23, 12.86, 7.98], [10.59, 13.84, 4.21], [4.29, 2.81, 2.9], [8.6, 6.06, 10.05], [6.06, 1.87, 12.18]], "Se": [[3.39, 10.85, 7.04], [0.7, 4.56, 6.31], [8.97, 8.97, 0.16], [6.47, 13.27, 7.33], [9.01, 12.24, 3.42], [6.68, 10.22, 5.31], [14.4, 3.49, 11.49], [3.58, 7.35, 7.44], [4.3, 4.64, 4.43], [7.84, 1.07, 13.54], [0.47, 7.21, 12.92], [13.76, 3.78, 0.45], [10.33, 10.25, 12.21], [2.47, 14.37, 1.36], [2.41, 5.1, 1.14], [6.13, 3.0, 1.42], [3.9, 12.17, 4.22], [11.79, 6.39, 2.06], [8.42, 5.29, 0.41], [10.19, 3.76, 7.88], [6.22, 13.71, 1.48], [9.62, 11.13, 7.86], [1.26, 12.01, 12.7], [2.26, 2.79, 1.66], [0.4, 5.73, 4.33], [1.61, 0.6, 10.71], [12.81, 9.27, 8.24], [2.85, 9.53, 14.69], [11.87, 12.0, 0.89], [12.62, 12.74, 4.71], [4.28, 0.82, 13.36], [6.0, 10.08, 2.09], [5.85, 4.25, 12.28], [12.69, 10.58, 11.89], [0.07, 0.45, 14.1], [6.37, 1.62, 9.85], [7.88, 7.42, 11.84], [13.94, 9.66, 2.84], [1.7, 11.5, 3.48], [9.81, 7.52, 8.61], [13.92, 0.54, 7.67], [6.44, 9.63, 9.23], [11.55, 6.61, 13.2], [8.36, 7.23, 3.64], [4.54, 1.02, 4.41], [2.87, 14.64, 7.15], [13.15, 5.65, 9.22], [10.11, 0.6, 5.96], [11.38, 1.62, 12.91], [2.86, 9.3, 10.67], [9.28, 4.02, 4.05], [4.27, 12.79, 10.33], [1.09, 7.99, 0.27], [9.91, 3.5, 14.35], [2.82, 8.22, 3.44], [10.59, 0.57, 2.37], [5.58, 6.72, 0.88], [13.04, 8.69, 10.55], [6.69, 5.57, 8.67], [9.85, 13.27, 8.88], [10.05, 10.21, 3.93], [12.76, 3.12, 4.34], [11.84, 6.77, 5.58], [0.57, 12.03, 8.95], [12.84, 13.67, 10.99]], "Te": [[9.59, 12.51, 13.01], [8.18, 13.25, 10.75], [2.47, 6.13, 9.57], [10.07, 3.94, 10.44], [6.51, 7.69, 5.29], [0.38, 8.83, 7.35], [12.62, 1.15, 9.88], [3.28, 3.59, 8.92], [13.55, 10.04, 0.27], [0.64, 13.76, 3.06], [1.53, 4.87, 12.4]]}}, "density": {"method": "The volume that VASP's r²SCAN+rVV10 gave after the learned potential's quench.", "known_error": "It was about 4% under the measured density in 32 chalcogenide glasses and films.", "g_per_cm3": 4.27}, "thermal_conductivity": {"method": "Calculated by the harmonic theory of Allen and Feldman, in r²SCAN+rVV10 without spin, by our plane-wave PAW DFT code. That relaxed the cell's atoms again at its volume, to 0.003 eV/Å, and found its force constants by perturbation theory, at 300 eV and Γ. They were interpolated to 4×4×4 wavevectors, with the long-ranged forces of the Born charges. A mode's diffusivity sums its couplings to the others by the heat flux, and we gave that sum's delta function a Gaussian's standard deviation of 0.37 meV, which is four spacings of the lower half of the modes. The modes have Bose–Einstein statistics, and the structure is frozen at every temperature. Anharmonicity, the long free paths of sound waves, any electrons' heat and a film's interfaces are left out.", "known_error": "It usually reads low, and it failed its check on changes. For about 35 chalcogenide glasses and films at room temperature, it gave a median of about 0.75 of the measured value, and 0.6 to 1.15 for eight in ten. Most bulk selenides read about 0.7, as did Ge₂Sb₂Te₅, the best-measured film, while one laboratory's films and two Te-rich glasses mostly read high. It followed the changes among bulk Ge–Ga–Se glasses, but among like tellurides it did worse than assuming none. Other temperatures are unchecked, and many such glasses soften or crystallise below 600 K.", "at_300_k_w_per_m_k": 0.121, "along_x_y_and_z_at_300_k_w_per_m_k": [0.122, 0.123, 0.119], "by_temperature_w_per_m_k": {"100 K": 0.109, "150 K": 0.116, "200 K": 0.119, "250 K": 0.12, "300 K": 0.121, "400 K": 0.122, "500 K": 0.123, "600 K": 0.123}}, "dielectric_response": {"method": "Perturbation theory in r²SCAN+rVV10 by our DFT code, on one shifted k-point, with the ions' part from the harmonic modes at Γ. One soft mode can dominate that part in a cell.", "known_error": "These weren't checked against measurements, and defect levels in a quenched cell's gap can inflate them. In 99 chalcogenide cells the electronic constant was a median 6% above that of a method in VASP, and the static one 9%.", "electronic_dielectric_constant": 6.78, "static_dielectric_constant": 13.0, "mean_born_charges_e": {"Ge": 2.35, "Se": -0.96, "Te": 0.57}}, "run_times": ["r²SCAN+rVV10 relaxation, perturbation theory with a field and Allen–Feldman sums in our DFT code (100 atoms): 1,178 s on 16 vCPUs (AMD EPYC)."]}